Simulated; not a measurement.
{"formula": "TbNiBC", "space_group": "P4/nmm", "property": "relaxed structure and formation energy", "method": {"name": "r²SCAN", "program": "our DFT code", "known_error": "On compounds of trivalent lanthanides with 4f in the core in our tests, it missed measured volumes by 1.5% and five formation enthalpies by 0.1 eV per atom on average. Its competing phases and elements may have used one too. Put on one zero, their energies agreed within 0.13 meV per atom in nine of ten, but about one magnetic run in fifty ended in another state."}, "notes": ["A learned potential took the relaxation's first steps, and DFT finished it. No distortion of lower symmetry was looked for, except any that an order of spins or orbitals brings, so the crystal may be unstable against one.", "The hull is built from a list of measured and predicted phases of these elements, in the same method. Most of those were relaxed by a learned potential and then loosely by DFT, which in a few left the potential's cell as it was.", "The states at the Fermi level are averaged over about 0.1 eV.", "Our list of phases has no other structure of this formula, so none was compared.", "The relaxed crystal is itself among the listed phases, one from the Materials Project.", "Tb is calculated as trivalent, with its 4f electrons held in the core, so their moment and levels are left out. Its PAW file is pslibrary's, regenerated with an added f projector that was set by agreement with VASP.", "Holding 4f in the core leaves false steps in formation energy from one lanthanide to the next. The energy above the hull mostly cancels these steps. A frozen 4f shell overstates the lanthanides' contraction. In our r²SCAN tests against measured cells, insulators' volumes were typically 2% too large with Pr or Nd and 1 to 2% too small with Dy to Tm, against 0.5% too large with Y, La or Lu."], "values": {"formation_energy_eV_per_atom": -0.606, "energy_above_hull_meV_per_atom": 0, "band_gap_eV": 0.0, "states_at_fermi_level_per_eV_per_atom": 0.17, "unenhanced_sommerfeld_coefficient_mJ_per_K2_per_mol_of_atoms": 0.4, "density_g_per_cm3": 8.24, "volume_Å3_per_atom": 12.12, "magnetic_order_without_4f_moments": "none", "dimensions_of_bonding": 3, "is_polar": false, "nearest_neighbours_Å": {"B–C": 1.49, "Ni–B": 2.09, "Tb–C": 2.45}, "neighbours": {"Tb": "5 C (1 at 2.45 and 4 at 2.54 Å), 5 B (4 at 2.91 and 1 at 3.57 Å), 4 Ni at 3.08 Å and 8 Tb (4 at 3.57 and 4 at 3.59 Å) [1 more B at 3.94 Å]", "Ni": "4 B at 2.09 Å, 4 Ni at 2.54 Å and 4 Tb at 3.08 Å [NiB₄ tetrahedron, angles 105 to 118°]", "B": "1 C at 1.49 Å and 4 Ni at 2.09 Å", "C": "1 B at 1.49 Å and 5 Tb (1 at 2.45 and 4 at 2.54 Å)"}, "lowest_mixture_of_other_formulas": [{"formula": "Tb3Ni4B4C3", "space_group": "I4/mmm", "share_of_atoms": 0.808, "formation_energy_eV_per_atom": -0.591, "structure_is_from": "OQMD"}, {"formula": "Tb3BC3", "space_group": "Cmcm", "share_of_atoms": 0.135, "formation_energy_eV_per_atom": -0.582, "structure_is_by_analogy": true}, {"formula": "TbNiC", "space_group": "P4_2/mmc", "share_of_atoms": 0.058, "formation_energy_eV_per_atom": -0.487, "structure_is_by_analogy": true}], "energy_above_that_mixture_meV_per_atom": -23}, "structure": {"origin_choice": 2, "cell": {"a": 3.593, "c": 7.51}, "sites": [["Tb", "2c", 0.25, 0.25, 0.3327], ["Ni", "2a", 0.75, 0.25, 0], ["B", "2c", 0.25, 0.25, 0.8571], ["C", "2c", 0.25, 0.25, 0.6584]], "relaxed_in": "r²SCAN", "before_relaxation": {"source": "a calculated one from the Open Quantum Materials Database", "space_group": "P4/nmm", "origin_choice": 2, "cell": {"a": 3.609, "c": 7.537}, "sites": [["Tb", "2c", 0.25, 0.25, 0.3329], ["Ni", "2a", 0.75, 0.25, 0], ["B", "2c", 0.25, 0.25, 0.8555], ["C", "2c", 0.25, 0.25, 0.657]]}}, "notes_on_the_results": {"notes": ["The formation energy is relative to hcp Tb (taken without spin, though weak 5d moments would lower it by about 20 meV per atom), ferromagnetic fcc Ni, α-rhombohedral B and graphite.", "No lower state came from starting with parallel spins.", "Its electrons could fill whole bands, but these overlap the next by at least 1.13 eV."]}, "run_times": {"relaxation_and_ground_state": ["The learned potential PET-OMat, first guess at the structure, which DFT may not use (8 atoms): 10 s on 4 vCPUs (AMD EPYC).", "Our DFT code, r²SCAN single point, 5 runs (8 atoms): from 9 s (100 k-points, spin-polarised) to 17 s (384 k-points, light settings) on 4 vCPUs, summing to 68 s.", "Our DFT code, r²SCAN relaxation (8 atoms, 384 k-points, 5 steps): 14 s on 4 vCPUs (AMD EPYC).", "Our DFT code, r²SCAN single point with band energies (8 atoms, 486 k-points, bands at 205 k-points): 36 s on 4 vCPUs (Intel Xeon).", "Together these used 8.5 vCPU-minutes."]}}